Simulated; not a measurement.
{"formula": "Ag2CdSiSe4", "space_group": "I-42m", "property": "spin–orbit splittings at the band edges", "method": {"name": "r²SCAN with spin–orbit coupling", "program": "dft", "known_error": "In our tests on 11 semiconductors with no atom heavier than tellurium, r²SCAN's split-off energies were typically 5% under the measured ones (in Carrier and Wei, arXiv:cond-mat/0403409), while its gaps are usually too narrow, and its spin splittings have had only one test against measurement (Sakano et al., arXiv:1205.3005)."}, "notes": ["The bands, and so the gap, were made self-consistent with spin–orbit coupling, with no atom moved.", "Coordinates of k are in the reciprocal axes of the conventional cell.", "The remaining notes are on the crystal's structure and ground state.", "r²SCAN+rVV10 puts Cu's and Ag's filled d levels too high, so such a compound's gap is typically 0.6 to 1.1 eV too narrow, and can close."], "caution": "Some of these results are doubtful; see the notes after them.", "structure": {"cell": {"a": 5.801, "c": 12.022}, "sites": [["Ag", "4d", 0, 0.5, 0.25], ["Cd", "2a", 0, 0, 0], ["Si", "2b", 0, 0, 0.5], ["Se", "8i", 0.2217, 0.2217, 0.3846]], "relaxed_in": "r²SCAN+rVV10", "starting_structure": "a calculated one, made by putting other elements into a structure from the Materials Project or the Crystallography Open Database and relaxing it with the learned potential PET-OMat"}, "values": {"r²SCAN_gap_without_the_coupling_eV": 0.82, "r²SCAN_gap_with_the_coupling_eV": 0.82, "valence_top_at": "zone-boundary point k = (0.5, 0.5, 0)", "conduction_bottom_at": "Γ", "valence_spin_splitting_meV": 0, "valence_spin_splitting_coefficient_α_eV_Å": "under 0.05", "conduction_spin_splitting_meV": 0, "conduction_spin_splitting_coefficient_α_eV_Å": 0.11}, "ground_state": {"method": "r²SCAN+rVV10", "program": "dft", "energy_above_hull_meV_per_atom": 30, "magnetic_order": "none"}, "notes_on_the_results": {"notes": ["r²SCAN's gap with the coupling, 0.82 eV, is well under HSE06's with spin–orbit coupling, 1.40, which can make the spin splittings many times too large.", "Without the coupling, neither edge is a threefold level that lies clear of the other bands, so no split-off energy is given.", "Spins at the valence edge: the band's two branches lie within 1 meV of each other. Near the zone-boundary point k = (0.5, 0.5, 0) they have no splitting that is linear in k, or one with a coefficient under 0.05 eV Å.", "Spins at the conduction edge: the band's two branches lie within 1 meV of each other. Near Γ they part by 2αk, with a linear coefficient α of 0.11 eV Å across [0 0 1] and next to nothing along it. The spins turn the opposite way to k as k goes round the point, in Dresselhaus's pattern. Their component along any one axis makes up at most 50% of their squared length, with each direction of k weighted by its splitting squared."]}, "run_times": {"this_property": ["r²SCAN single point, 2 runs (8 atoms): 7 s (75 k-points) and 10 s (200 k-points) on 4 vCPUs (Intel Xeon).", "r²SCAN single point with band energies, 2 runs (8 atoms, 147 k-points): 10 s (bands at 7 k-points) and 22 s (bands at 71 k-points) on 4 vCPUs (Intel Xeon).", "r²SCAN+SOC single point with band energies (8 atoms, 75 k-points, with a search for the band edges): 85 s on 16 vCPUs (AMD EPYC).", "Together these used 26 vCPU-minutes."]}}